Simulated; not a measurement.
{"material": "amorphous SiO₂/largely crystalline HfO₂ with an oxide layer of 75% Al and 25% Ga", "family": "dipole layers between amorphous silica and largely crystalline hafnia", "design": {"dopant": "Ga", "codopant": "Al", "share": 75}, "added_cations_1e14_per_cm2": {"Al": 5.44, "Ga": 1.81}, "method": "Learned potentials made this structure. NEP89 quenched the two films, and PET-MAD relaxed them, and then, with every mass set to 25 u, melted the middle of the stack at 5000 K, held it at 3200 K for 4.5 ps, cooled it to 1400 K in 9 ps and then to 100 K, and relaxed it. r²SCAN at 500 eV (PAW, Γ point, dipole correction) then relaxed it for up to 12 steps, towards 0.12 eV/Å. Atoms tagged 0 stayed where the potentials put them, and those tagged 2 moved as one body. The undoped stacks' and crystalline oxides' values were calculated beforehand in the DFT code, with the same PAW files. A threshold shift is the vacuum step of a blank, which is the same stack with a layer of HfO₂, less this stack's.", "check_against_measurements": "This method missed its check: for six elements, differences between mean shifts were 0.32 V off, where 0.25 was allowed and predicting no change gives 0.44. That supports a large change's direction, and not its size. The other quantities are unchecked. Measured with Al alone, in other stacks: +40 mV for each 10¹⁴/cm² (Suarez-Segovia et al., IEEE Electron Device Letters), and +0.12 V for 0.56 nm of its oxide (Zheng et al., IEEE Transactions on Electron Devices, 2022). No measured shift was compared for Ga.", "limits": "There is no silicon channel, gate metal or fixed charge, and the layer was put at the interface by hand. The potentials have no explicit long-range electrostatics. PET-MAD's energies favour large dipoles more than r²SCAN's do, so it probably exaggerates differences between layers. The slab's free faces can set its gap. The melt's height is fixed by an assumed volume for each oxide, which the added thickness mostly repeats.", "note": "This is one small glass. Its step scatters from glass to glass by 0.6 to 1.2 V, depending on the layer, so only the mean of many is a prediction. A state's shares are as the DFT code divides it among the atoms, and another division would give other shares.", "zero_of_the_shifts": "The blank only adds HfO₂ to HfO₂, which should shift nothing, yet its vacuum step lies 0.26 ± 0.05 V from that of the stack with no layer, for an unknown cause. So the zero of these shifts is unsure by about that much, and those from the blank were mostly more negative than the measured ones.", "threshold_shift_of_all_cells_V": {"mean": 0.193, "standard_error": 0.076, "cells": 128, "mean_from_the_stack_with_no_layer": 0.458}, "r2SCAN": {"vacuum_step_hafnia_less_silica_eV": -2.195, "slab_gap_eV": 4.314, "highest_filled_state_shares": {"Si": 0.02, "O": 0.96, "Hf": 0.01, "Al": 0.01, "Ga": 0.0}, "lowest_empty_state_shares": {"Si": 0.0, "O": 0.4, "Hf": 0.6, "Al": 0.0, "Ga": 0.0}, "threshold_shift_V": 0.589, "largest_force_left_eV_per_angstrom": 0.091, "dopants": {"Al": {"effective_coordination_number": 4.36, "oxygen_bond_angstrom": 1.811, "share_of_its_oxygens_on_Si": 0.65, "share_of_its_oxygens_on_Hf": 0.35}, "Ga": {"effective_coordination_number": 4.16, "oxygen_bond_angstrom": 1.877, "share_of_its_oxygens_on_Si": 0.33, "share_of_its_oxygens_on_Hf": 0.56}}, "Si_O_Si_bridges": 40, "oxygens_on_one_Si": 16, "O_O_bonds": 0}, "structure_from_the_learned_potentials": {"cell_angstrom": [10.5, 10.5, 29.0], "elements": "Si Si O O Si O O Si O Si Si Si O O O O Si Si O O O O Si O O O O O Si O Si O O O O O Si O Si O Si O O O O O O O O O Si O Si Si Si Si O Si O O O O O Si Si O O O O O O Si O Hf O Hf O O O O O O O O O Hf O Hf Hf O O O O O O Hf Hf O Hf Hf O O O O O O Hf Hf O Hf Hf Hf O O Hf O Hf O O Hf O Hf O O Hf Hf O Hf O O O O O O Hf O O O O Hf O Hf O O Al Al O O Al O Ga O Al O O O O O Al O O O Ga Al", "tags": "01100001000110100010110101011010010101101011100000010111000111101101010122212111112121121221121211112112222111212221222222221211222111221122111111111111111111111111", "positions_angstrom": [[4.136, 7.156, 6.693], [4.918, 0.044, 14.746], [7.849, 1.944, 14.365], [8.192, 3.64, 9.011], [0.783, 10.255, 6.345], [3.46, 0.611, 9.377], [5.888, 6.121, 8.912], [4.094, 6.558, 12.061], [10.328, 5.417, 8.29], [1.398, 2.364, 6.838], [1.23, 7.497, 6.264], [3.719, 5.95, 16.536], [1.898, 7.576, 15.324], [1.045, 3.868, 6.414], [2.534, 2.89, 10.305], [9.166, 0.664, 9.21], [3.33, 0.616, 7.77], [4.938, 7.411, 9.308], [5.178, 6.512, 13.233], [4.761, 0.127, 7.23], [3.034, 3.026, 13.515], [5.798, 0.866, 15.864], [5.347, 4.935, 7.89], [3.205, 0.904, 11.963], [4.253, 4.158, 8.799], [3.359, 10.449, 15.08], [7.31, 9.97, 7.446], [0.596, 6.514, 10.648], [9.406, 6.698, 10.986], [4.71, 5.647, 6.574], [8.728, 3.664, 10.537], [0.608, 2.029, 8.22], [0.932, 1.259, 5.71], [1.038, 0.692, 10.435], [3.703, 7.352, 8.252], [3.664, 5.2, 11.251], [5.804, 9.42, 7.514], [4.789, 2.935, 11.42], [9.301, 7.461, 13.802], [8.168, 1.87, 7.064], [10.448, 1.557, 9.612], [9.794, 10.191, 6.941], [7.864, 2.905, 11.701], [5.121, 1.467, 13.689], [2.781, 7.194, 12.769], [0.265, 6.257, 5.821], [1.03, 7.616, 7.894], [5.348, 8.243, 6.446], [2.071, 10.156, 7.363], [5.714, 8.797, 9.018], [7.937, 3.423, 7.438], [10.123, 2.857, 10.488], [8.584, 0.428, 7.688], [2.544, 1.256, 10.531], [3.855, 3.849, 10.385], [1.621, 6.966, 13.833], [6.418, 3.913, 7.261], [10.377, 4.962, 6.728], [2.784, 7.264, 5.836], [4.539, 7.527, 10.848], [0.332, 7.757, 13.341], [8.834, 5.193, 11.001], [7.102, 4.227, 13.872], [0.256, 6.779, 9.058], [4.011, 2.142, 12.632], [8.689, 7.386, 12.272], [2.973, 2.084, 7.14], [9.277, 7.453, 9.528], [0.846, 8.879, 5.494], [1.259, 5.372, 13.976], [8.918, 4.305, 6.483], [8.213, 3.189, 13.274], [3.764, 0.296, 23.442], [10.384, 7.293, 21.979], [6.25, 2.044, 21.678], [8.752, 5.5, 19.349], [6.247, 5.543, 21.686], [4.899, 7.268, 19.667], [10.333, 5.592, 17.962], [7.46, 2.217, 17.779], [4.836, 3.885, 19.846], [8.404, 0.362, 16.536], [0.998, 9.042, 21.686], [2.393, 5.953, 17.52], [0.996, 5.544, 21.692], [0.919, 7.319, 18.255], [1.045, 3.79, 15.842], [2.471, 2.045, 23.07], [6.314, 0.288, 17.873], [9.012, 3.792, 23.447], [8.973, 2.049, 21.483], [7.411, 8.909, 17.654], [10.148, 0.284, 19.73], [3.726, 2.051, 21.486], [7.597, 7.248, 19.502], [10.383, 3.794, 21.976], [3.507, 2.008, 19.359], [2.345, 3.927, 19.311], [0.864, 3.715, 17.918], [8.752, 2.058, 19.405], [6.248, 9.043, 21.683], [10.012, 8.818, 17.743], [10.138, 3.722, 19.751], [3.724, 9.042, 21.49], [3.762, 3.793, 23.445], [8.97, 5.543, 21.49], [2.47, 5.542, 23.075], [3.646, 9.099, 19.342], [4.987, 9.204, 17.849], [8.666, 8.976, 19.347], [2.469, 9.042, 23.074], [0.93, 0.348, 18.105], [9.012, 0.296, 23.437], [9.011, 7.294, 23.449], [7.718, 9.042, 23.071], [10.126, 7.336, 19.848], [10.386, 0.294, 21.97], [6.571, 3.792, 23.496], [3.721, 5.543, 21.489], [7.72, 2.045, 23.067], [3.761, 7.293, 23.444], [5.136, 0.294, 21.972], [6.573, 0.296, 23.496], [1.321, 3.792, 23.502], [3.512, 5.601, 19.448], [7.718, 5.542, 23.074], [6.188, 3.741, 16.094], [6.144, 3.755, 18.18], [1.323, 0.295, 23.497], [1.321, 7.296, 23.506], [6.57, 7.294, 23.499], [8.918, 3.97, 16.005], [4.886, 0.28, 19.849], [2.375, 0.239, 19.569], [5.133, 3.793, 21.971], [8.972, 9.04, 21.488], [7.6, 3.787, 19.69], [2.327, 7.328, 19.676], [0.998, 2.045, 21.683], [5.133, 7.291, 21.973], [2.162, 9.045, 17.701], [6.243, 7.3, 17.807], [7.374, 5.467, 17.797], [2.086, 1.971, 17.808], [9.424, 9.545, 16.112], [6.206, 2.44, 14.912], [4.394, 7.35, 16.132], [6.721, 6.684, 15.708], [5.502, 7.448, 14.662], [3.637, 4.895, 15.381], [8.687, 2.135, 16.24], [7.619, 0.27, 19.477], [7.458, 5.046, 15.49], [9.158, 6.044, 14.628], [4.764, 5.435, 17.754], [10.077, 2.072, 17.749], [8.852, 8.638, 14.774], [0.581, 10.308, 16.022], [2.332, 4.086, 14.638], [4.96, 2.025, 18.031], [9.762, 3.532, 13.465], [5.558, 9.166, 14.312], [2.156, 9.327, 15.773], [10.2, 4.57, 14.802]]}, "structure_after_r2SCAN": {"cell_angstrom": [10.5, 10.5, 29.0], "elements": "Si Si O O Si O O Si O Si Si Si O O O O Si Si O O O O Si O O O O O Si O Si O O O O O Si O Si O Si O O O O O O O O O Si O Si Si Si Si O Si O O O O O Si Si O O O O O O Si O Hf O Hf O O O O O O O O O Hf O Hf Hf O O O O O O Hf Hf O Hf Hf O O O O O O Hf Hf O Hf Hf Hf O O Hf O Hf O O Hf O Hf O O Hf Hf O Hf O O O O O O Hf O O O O Hf O Hf O O Al Al O O Al O Ga O Al O O O O O Al O O O Ga Al", "tags": "01100001000110100010110101011010010101101011100000010111000111101101010122212111112121121221121211112112222111212221222222221211222111221122111111111111111111111111", "positions_angstrom": [[4.136, 7.156, 6.693], [5.319, 0.051, 14.627], [8.162, 1.91, 14.274], [8.192, 3.64, 9.011], [0.783, 10.255, 6.345], [3.46, 0.611, 9.377], [5.888, 6.121, 8.912], [4.27, 6.529, 12.066], [10.328, 5.417, 8.29], [1.398, 2.364, 6.838], [1.23, 7.497, 6.264], [4.094, 5.879, 16.316], [1.811, 7.621, 15.363], [1.045, 3.868, 6.414], [2.592, 2.886, 10.376], [9.166, 0.664, 9.21], [3.33, 0.616, 7.77], [4.938, 7.411, 9.308], [5.507, 6.49, 13.072], [4.761, 0.127, 7.23], [3.244, 2.941, 13.419], [6.177, 0.888, 15.746], [5.347, 4.935, 7.89], [3.367, 0.846, 11.924], [4.253, 4.158, 8.799], [3.761, 10.412, 14.955], [7.31, 9.97, 7.446], [0.609, 6.494, 10.634], [9.432, 6.69, 10.968], [4.71, 5.647, 6.574], [8.794, 3.674, 10.494], [0.608, 2.029, 8.22], [0.932, 1.259, 5.71], [1.062, 0.713, 10.478], [3.703, 7.352, 8.252], [3.776, 5.161, 11.313], [5.804, 9.42, 7.514], [4.94, 2.89, 11.31], [9.503, 7.449, 13.718], [8.168, 1.87, 7.064], [10.47, 1.546, 9.611], [9.794, 10.191, 6.941], [7.997, 2.833, 11.647], [5.416, 1.469, 13.573], [3.074, 7.195, 12.957], [0.265, 6.257, 5.821], [1.03, 7.616, 7.894], [5.348, 8.243, 6.446], [2.071, 10.156, 7.363], [5.714, 8.797, 9.018], [7.937, 3.423, 7.438], [10.199, 2.898, 10.429], [8.584, 0.428, 7.688], [2.585, 1.25, 10.558], [3.923, 3.832, 10.391], [1.79, 6.943, 13.854], [6.418, 3.913, 7.261], [10.377, 4.962, 6.728], [2.784, 7.264, 5.836], [4.512, 7.534, 10.833], [0.525, 7.612, 13.168], [8.833, 5.195, 11.009], [7.306, 4.134, 13.796], [0.256, 6.779, 9.058], [4.232, 2.072, 12.544], [8.768, 7.42, 12.257], [2.973, 2.084, 7.14], [9.28, 7.449, 9.522], [0.846, 8.879, 5.494], [1.524, 5.343, 13.98], [8.918, 4.305, 6.483], [8.462, 3.142, 13.172], [4.311, 0.329, 23.237], [10.931, 7.327, 21.773], [6.797, 2.078, 21.473], [9.254, 5.532, 19.16], [6.794, 5.577, 21.48], [5.428, 7.292, 19.529], [10.741, 5.617, 17.72], [7.868, 2.203, 17.642], [5.342, 3.964, 19.657], [8.894, 0.37, 16.436], [1.545, 9.075, 21.481], [2.768, 5.821, 17.322], [1.543, 5.578, 21.486], [1.372, 7.333, 17.954], [1.298, 3.689, 15.7], [3.018, 2.078, 22.865], [6.732, 0.292, 17.768], [9.559, 3.826, 23.242], [9.52, 2.083, 21.278], [7.829, 8.968, 17.597], [10.664, 0.298, 19.528], [4.273, 2.084, 21.281], [8.129, 7.272, 19.365], [10.93, 3.827, 21.77], [3.954, 2.076, 19.175], [2.842, 3.949, 19.188], [1.336, 3.779, 17.771], [9.229, 2.073, 19.218], [6.795, 9.076, 21.478], [10.448, 8.811, 17.52], [10.662, 3.777, 19.57], [4.271, 9.075, 21.284], [4.309, 3.827, 23.24], [9.517, 5.576, 21.285], [3.017, 5.576, 22.87], [4.102, 9.12, 19.128], [5.392, 9.129, 17.596], [9.186, 9.03, 19.163], [3.016, 9.076, 22.868], [1.412, 0.428, 17.887], [9.559, 0.33, 23.232], [9.558, 7.327, 23.243], [8.266, 9.076, 22.866], [10.672, 7.37, 19.626], [10.934, 0.328, 21.765], [7.118, 3.826, 23.291], [4.268, 5.576, 21.283], [8.268, 2.078, 22.862], [4.308, 7.326, 23.238], [5.683, 0.328, 21.767], [7.12, 0.329, 23.291], [1.868, 3.826, 23.297], [3.973, 5.636, 19.258], [8.266, 5.576, 22.868], [6.528, 3.773, 16.013], [6.62, 3.784, 18.038], [1.87, 0.328, 23.291], [1.868, 7.329, 23.301], [7.118, 7.328, 23.294], [9.2, 3.957, 15.865], [5.43, 0.254, 19.608], [2.887, 0.292, 19.354], [5.68, 3.827, 21.766], [9.52, 9.073, 21.283], [8.123, 3.815, 19.511], [2.839, 7.352, 19.381], [1.546, 2.079, 21.478], [5.68, 7.325, 21.767], [2.603, 9.098, 17.532], [6.731, 7.322, 17.778], [7.823, 5.506, 17.641], [2.551, 2.051, 17.623], [9.915, 9.592, 15.933], [6.518, 2.512, 14.779], [4.4, 7.309, 15.669], [6.923, 6.7, 15.612], [5.764, 7.465, 14.494], [3.991, 4.672, 15.311], [9.066, 2.128, 16.085], [8.122, 0.315, 19.339], [7.752, 5.083, 15.366], [9.35, 6.016, 14.533], [5.196, 5.591, 17.548], [10.525, 2.131, 17.589], [9.198, 8.652, 14.702], [1.047, 10.378, 15.855], [2.607, 4.008, 14.554], [5.394, 2.081, 17.885], [9.989, 3.574, 13.31], [5.96, 9.179, 14.169], [2.576, 9.282, 15.629], [10.458, 4.54, 14.692]]}, "run_times": ["melt and quench of 2 cells with the learned potential PET-MAD, 64 runs (164 atoms): 2,020 to 6,448 s each on 4 vCPUs (AMD EPYC, Intel Xeon).", "r²SCAN relaxation, 128 runs (164 atoms): 102 to 666 s each on 16 vCPUs (AMD EPYC, Intel Xeon).", "HSE06 single point, 4 runs (164 atoms): 408 to 1,128 s each on 16 vCPUs (AMD EPYC, Intel Xeon)."]}